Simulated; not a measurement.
{"formula": "Cs2CeBi2S6", "space_group": "C2/m", "property": "refractive index and optical absorption", "method": {"name": "r²SCAN+rVV10 by independent particles, moved to HSE06's gap, without excitons, local fields, phonons or spin–orbit coupling", "program": "dft", "known_error": "In our tests on 54 crystals with direct gaps over 1.2 eV, it missed the refractive index measured below the gap by 3% on average, while Abbe numbers were about a quarter too high, and absorption near the edge was often only half the measured."}, "notes": ["If p, d or f levels of Bi form a band edge, spin–orbit coupling mixes them, which can brighten a weak or forbidden transition, though not one that parity forbids, and can shrink the spread between polarisations. r²SCAN+rVV10 misplaces the f levels of Ce, so the transitions from or to them are unreliable.", "The onsets share the error of HSE06's gap. In our three tests on gaps that end in an empty f level, HSE06 without spin–orbit coupling lay 0 to 1.1 eV above the measured optical gap.", "Coordinates of k are in the reciprocal axes of the conventional cell.", "The remaining notes are on the crystal's structure and ground state.", "r²SCAN leaves the 4f electron of trivalent Ce at the Fermi level, which can make an insulator a metal. A partly filled 4f shell has several states in r²SCAN, and a calculation can end in one that is up to 0.1 eV per atom above the lowest."], "caution": "Some of these results are doubtful; see the notes after them.", "structure": {"cell": {"a": 7.072, "b": 12.265, "c": 8.535, "beta": 106.67}, "sites": [["Cs", "4g", 0, 0.1697, 0], ["Ce", "2c", 0, 0, 0.5], ["Bi", "4h", 0, 0.3326, 0.5], ["S", "4i", 0.2593, 0, 0.3162], ["S", "8j", 0.2255, 0.1626, 0.6842]], "relaxed_in": "r²SCAN+rVV10", "starting_structure": "a calculated one from the Alexandria database"}, "values": {"refractive_index_at_long_wavelengths": 2.45, "electronic_permittivity": 5.99, "refractive_index_at_589_nm": 2.67, "refractive_index_at_589_nm_by_polarisation": {"perpendicular to the ab plane": 2.39, "along a": 2.8, "along b": 2.82}, "birefringence_at_long_wavelengths": 0.274, "birefringence_at_589_nm": 0.432, "abbe_number": null, "onset_of_direct_absorption_at_1_per_μm_eV": 2.41, "onset_above_band_gap_eV": 0.42, "onset_of_direct_absorption_at_10_per_μm_eV": 2.98, "direct_absorption_at_589_nm_per_μm": 0, "efficiency_of_an_ideal_solar_cell_0.5_μm_thick_by_direct_absorption_percent": 12.1}, "ground_state": {"method": "r²SCAN+rVV10", "program": "dft", "energy_above_hull_meV_per_atom": 9, "magnetic_order": "none"}, "notes_on_the_results": {"notes": ["Every transition is moved up by 1.00 eV, which makes the least direct gap 2.03 eV, as in HSE06. The band gap in HSE06 is 1.99 eV, and without phonons nothing is absorbed between the two.", "The transition across r²SCAN+rVV10's least direct gap, at the zone-boundary point k = (0, 0, 0.5), is forbidden or nearly so: its Kane energy 2|p|²/m is under 0.01 eV. The first transition at that point whose mean Kane energy is 1 eV or more lies 2.38 eV higher.", "Direct absorption that is under 1 per μm, but can still matter in a thick piece, begins at the least direct gap of 2.03 eV.", "Some polarisation reaches 1 per μm at 2.39 eV, and at 2.82 eV all of them do, a spread of 0.43 eV. The first polarisation lies at 3° from a and the last perpendicular to the ab plane, 86° apart.", "Up to 9 eV, the mean ε₂, smoothed by 0.1 eV, has peaks of 2.6 at 3.2 eV, 13 at 5.1 eV and 4.8 at 8.3 eV.", "The mean index rises by 0.3249 from 656 to 486 nm, for an Abbe number of 5.2, which doesn't count, since the crystal absorbs at or near those wavelengths.", "Sunlight (AM1.5G) offers 14.8 mA/cm² above the band gap of 1.99 eV, of which a film 500 nm thick on a mirror, with no reflection at its front, absorbs 7.8. With only the radiative loss of a perfect absorber with that gap, a film's efficiency would be 12.1%.", "Spin–orbit coupling, which is left out, narrows the least direct gap by 0.18 eV, and may move the onsets by as much.", "The remaining notes are on the crystal's structure and ground state.", "Spin–orbit coupling narrows the gap in r²SCAN+rVV10 little, if at all. In our tests on such compounds of Pb, Bi or Po, that gap was typically 20 to 30% narrower than HSE06's, which may itself be too wide.", "Its Ce comes out tetravalent, with no moment, which is doubtful in a compound without N, O, F or Cl: in our tests Ce was trivalent in all 30 such compounds that had a gap and a measured structure, though most of their formulas ask for that. So the real crystal, if it exists, may have moments on Ce, and then a narrower gap or none, whatever the method's usual error."]}, "run_times": {"this_property": ["HSE06 single point with band energies (11 atoms, 48 k-points, bands at 3 k-points): 2.8 min on 16 vCPUs (Intel Xeon).", "r²SCAN+rVV10 single point with independent-particle optics (11 atoms, 48 k-points, 122 bands, k·p interpolation between the k-points): 89 s on 4 vCPUs (Intel Xeon).", "r²SCAN+rVV10 single point with independent-particle optics (11 atoms, 48 k-points, 1 k-point for the optics, 31 empty bands): 64 s on 4 vCPUs (Intel Xeon).", "Together these used 55 vCPU-minutes."]}}